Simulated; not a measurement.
{"formula": "Lu(SeO3)Cl", "space_group": "Pnma", "property": "lattice thermal conductivity", "of": {"temperature_K": 600}, "method": {"name": "the phonons' Boltzmann equation with three-phonon, four-phonon and isotope scattering, and wave-like tunnelling between branches, on forces from r²SCAN", "program": "The DFT code, phono3py 4.13 and FourPhonon 1.3, with our own scripts for the force constants", "known_error": "In our test of r²SCAN near 300 K on 7 crystals with such strongly damped phonons, it was typically a factor of 1.4 from the measured value, and mostly too low."}, "notes": ["The crystal is taken as perfectly ordered, and any mixing of its elements on one kind of site, as in a solid solution, would usually lower the conductivity, and greatly if their masses differ widely.", "The conductivity is a mean over directions, for the perfect lattice as it is at 0 K, whether or not that survives to this temperature.", "The force constants were fitted to the forces in 58 randomly displaced supercells, with Born charges found by perturbation theory with r²SCAN.", "The strongest bonds set the cubic forces' share, which says little of a loosely held atom.", "The carriers' medians are weighted by the heat that each mode carries, and that of the free path needn't be the product of the other two. These medians follow whichever modes still carry the heat, so more scattering can raise them.", "The carriers' speed along a direction is only its part that way, and the figures that name no direction are of the mean.", "Branches are counted from the lowest at each wavevector.", "The phonons' mesh has 245 wavevectors, and a listed mode's share of the heat is that of all its equivalent wavevectors together. The modes nearest Γ also stand for the longer waves that the mesh misses, so their shares, and those of the lowest frequencies, depend on the mesh. The four-phonon rates are sampled at random, so the lifetime and share of a mode that is scattered mostly that way can be far off.", "Tunnelling between branches is in the conductivity, and is left out of the shares of the heat and of the medians.", "An element's sites are numbered in the order in which the structure lists them.", "Wavevectors q are in the reciprocal axes of the conventional cell.", "The remaining notes are on the crystal's structure and ground state.", "The gap in r²SCAN is typically 20 to 30% too narrow, by our tests."], "caution": "Some of these results are doubtful; see the notes after them.", "structure": {"cell": {"a": 7.217, "b": 6.826, "c": 8.655}, "sites": [["Lu", "4c", 0.1006, 0.25, 0.0395], ["Se", "4c", 0.2103, 0.25, 0.6345], ["Cl", "4c", 0.4314, 0.25, 0.1863], ["O", "4c", 0.2514, 0.25, 0.8247], ["O", "8d", 0.139, 0.5716, 0.0696]], "relaxed_in": "r²SCAN", "starting_structure": "a calculated one from the Materials Project"}, "values": {"conductivity_W_per_m_K": 1.3, "conductivity_by_axis_W_per_m_K": {"a": 0.68, "b": 1.9, "c": 1.2}, "isotopically_pure_conductivity_W_per_m_K": 1.3, "conductivity_in_100_nm_grains_W_per_m_K": 1.1, "conductivity_by_axis_within_one_100_nm_grain_W_per_m_K": {"a": 0.62, "b": 1.7, "c": 1.1}, "frequency_below_which_heat_is_carried_in_100_nm_grains_cm-1": {"50%": 47, "90%": 186}, "percent_of_heat_by_the_lowest_three_branches_in_100_nm_grains": 60, "lattice_thermal_diffusivity_mm2_per_s": 0.58, "isochoric_heat_capacity_MJ_per_m3_K": 2.18, "heat_carriers": {"median_free_path_nm": 8.7, "median_speed_km_per_s": 2.2, "median_lifetime_ps": 3.2, "percent_of_heat_capacity_that_carries_half_the_heat": 0.9}, "heat_carriers_along_the_best_direction": {"median_speed_km_per_s": 2.1, "median_lifetime_ps": 2.8, "percent_of_heat_capacity_that_carries_half_the_heat": 0.58}, "heat_carriers_along_the_worst_direction": {"median_speed_km_per_s": 1.5, "median_lifetime_ps": 4.2, "percent_of_heat_capacity_that_carries_half_the_heat": 0.29}, "frequency_below_which_heat_is_carried_cm-1": {"50%": 45, "90%": 171}, "percent_of_heat_by_frequency_cm-1": {"0 to 50": 63, "50 to 100": 18, "100 to 150": 7, "150 to 200": 3, "200 to 250": 1, "250 to 300": 1, "300 to 350": 1, "350 to 400": 0, "400 to 450": 0, "over 450": 5}, "percent_of_heat_by_branch": {"1": 18, "2": 28, "3": 20, "4": 7, "5": 2, "6": 1, "7 to 72": 24}, "modes_that_carry_the_most_heat": [{"branch": 2, "at": "q = (0, 1/7, 0)", "equivalent_wavevectors": 2, "frequency_cm-1": 15, "speed_km_per_s": 2.1, "lifetime_ps": 60, "percent_of_heat": 4.1}, {"branch": 3, "at": "q = (1/7, 1/7, 0)", "equivalent_wavevectors": 4, "frequency_cm-1": 41, "speed_km_per_s": 5.3, "lifetime_ps": 4.6, "percent_of_heat": 3.3}, {"branch": 2, "at": "q = (2/7, 1/7, 1/5)", "equivalent_wavevectors": 8, "frequency_cm-1": 43, "speed_km_per_s": 4.0, "lifetime_ps": 3.9, "percent_of_heat": 2.5}, {"branch": 2, "at": "q = (1/7, 0, 1/5)", "equivalent_wavevectors": 4, "frequency_cm-1": 20, "speed_km_per_s": 2.3, "lifetime_ps": 18, "percent_of_heat": 2.5}, {"branch": 3, "at": "q = (0, 1/7, 0)", "equivalent_wavevectors": 2, "frequency_cm-1": 40, "speed_km_per_s": 5.5, "lifetime_ps": 5.6, "percent_of_heat": 2.5}, {"branch": 2, "at": "q = (1/7, 1/7, 1/5)", "equivalent_wavevectors": 8, "frequency_cm-1": 39, "speed_km_per_s": 3.2, "lifetime_ps": 4.4, "percent_of_heat": 2.2}, {"branch": 2, "at": "q = (1/7, 1/7, 0)", "equivalent_wavevectors": 4, "frequency_cm-1": 23, "speed_km_per_s": 2.4, "lifetime_ps": 14, "percent_of_heat": 2.0}, {"branch": 1, "at": "q = (1/7, 1/7, 1/5)", "equivalent_wavevectors": 8, "frequency_cm-1": 22, "speed_km_per_s": 2.0, "lifetime_ps": 9.9, "percent_of_heat": 1.9}], "heat_capacity_weighted_anharmonic_linewidth_percent_of_frequency": 6.3, "that_linewidth_without_four_phonon_scattering_percent": 3.6, "cubic_forces_at_classical_thermal_displacements_percent_of_harmonic": 22, "four_phonon_percent_of_heat_carrying_phonons_scattering": 30, "tunnelling_percent_of_conductivity": 26}, "ground_state": {"method": "r²SCAN", "program": "dft", "energy_above_hull_meV_per_atom": 0, "magnetic_order": "none"}, "notes_on_the_results": {"notes": ["The conductivity would be 39% higher without four-phonon scattering, and unchanged in the relaxation-time approximation.", "Our own correction for the longest sound waves, which phono3py's mesh samples poorly, gives 10% of the conductivity.", "The grains' walls are taken to scatter every phonon. The conductivity in grains includes 0.33 W/(m K) of tunnelling, which was calculated again with the walls' scattering added to the modes' widths. The values by axis within one grain include tunnelling.", "Tunnelling isn't calculated again for the mean values without four-phonon scattering and with one isotope of each element, but is held at 0.33 W/(m K).", "By the fitted force constants, the lowest optical mode at Γ is 44 cm⁻¹, moving the atoms mostly along b, with 49% of its kinetic energy on Lu, 35% on Se and 13% on O (12% on O2); and the lowest mode of the waves that double the cell, at q = (1/2, 0, 0), is 29 cm⁻¹, moving the atoms mostly along b, with 52% of its kinetic energy on Lu, 24% on Se, 14% on O (11% on O2) and 10% on Cl. Under 40 cm⁻¹ the fit can be off by tens of cm⁻¹, and can hide a weak instability. A mode can be low because its atoms are heavy, so these shares needn't show which atom is held most loosely.", "At 600 K its phonons are strongly damped. Heat then also shifts their frequencies, which is left out, and can change the value by a third or more.", "A separate calculation of its harmonic spectrum, by frozen waves, found no imaginary mode at its own wavevectors."]}, "run_times": {"this_property": ["Drawing of randomly displaced supercells: 2 s on 4 vCPUs (Intel Xeon).", "r²SCAN single point, 62 runs: from 9 s (72 atoms, 4 k-points) to 43 s (120 atoms, 6 k-points) on 16 vCPUs (AMD EPYC), summing to 21 min.", "r²SCAN DFPT permittivity and Born charges with their ground state (24 atoms, 24 k-points, further k-points of its own for the field's response): 33 s on 16 vCPUs (AMD EPYC).", "phono3py and FourPhonon, phonon Boltzmann transport with three-phonon scattering and randomly sampled four-phonon processes, after a fit of force constants to given forces (24 atoms, 245 three-phonon q-points): 5.6 min on 16 vCPUs (Intel Xeon).", "Together these used 7.2 vCPU-hours."]}}